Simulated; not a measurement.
{"formula": "Na6CoSe4", "space_group": "P6_3mc", "property": "surface energy and band edges", "of": {"face": "(0 0 0 1)", "terminations": ["half a plane of Na, with 3 Na at 1.24 Å and Se at 1.61 Å beneath it as cut", "half a plane of Na, with Co at 0.83 Å beneath it as cut"]}, "method": {"name": "r²SCAN on a slab", "program": "dft"}, "notes": ["The cut leaves half of one plane on each side, and a face that ends in a whole plane can have very different values.", "The cut breaks 16.2 Na–Se (2.91 to 3.53 Å) and 1.3 Co–Se (2.44 Å) bonds per nm², for the two new faces together.", "The slab's two sides differ, so its energy and stress are their means, and any pair of numbers is in the order of the terminations.", "The slab is bare and stoichiometric. A learned potential (PET-OMat) chose its cut.", "The remaining notes are on the crystal's structure and ground state.", "r²SCAN can choose the wrong magnetic order, or give one to a crystal that really has none."], "caution": "Some of these results are doubtful; see the notes after them.", "values": {"mean_surface_energy_J_per_m2": null, "ionisation_energy_eV": null, "electron_affinity_eV": null}, "structure": {"cell": {"a": 9.256, "c": 7.134}, "sites": [["Na", "6c", 0.1482, 0.8518, 0], ["Na", "6c", 0.471, 0.529, 0.3265], ["Co", "2b", "1/3", "2/3", 0.71], ["Se", "2b", "1/3", "2/3", 0.0527], ["Se", "6c", 0.1884, 0.8116, 0.6021]], "relaxed_in": "r²SCAN", "starting_structure": "a calculated one from the Materials Project", "slab": {"atoms": 132, "thickness_A": 21.4, "surface_cell": {"a": 9.26, "b": 16.03, "gamma": 90.0}}}, "ground_state": {"method": "r²SCAN", "program": "dft", "energy_above_hull_meV_per_atom": 0, "magnetic_order": "antiferromagnetic"}, "notes_on_the_results": {"notes": ["Those differ slightly, which adds to the error of any difference between the runs, and can by itself fail a check.", "As cut, the slab has an electric field inside, from a polar cut or from charge that passes between its sides, and it wasn't relaxed. Another termination of this face needn't have one. Such a field tilts a slab's levels, and makes its energy depend on its thickness. So its figures are unreliable, and none is given as a value.", "The remaining notes are on the crystal's structure and ground state.", "Without a U, the gap in r²SCAN of a compound with moments on an open d shell can be several times too narrow."], "on_the_method": {"known_error": "None applies, since it gives no value."}}, "run_times": {"this_property": ["The learned potential PET-OMat, first guess at the structure, which DFT may not use (22 atoms): 10 s on 4 vCPUs (AMD EPYC).", "The learned potential PET-OMat, screening and relaxations of candidate slabs, 5 runs: from 93 s (at most 96 atoms, 1 face) to 5.7 min (at most 96 atoms, 10 faces) on 16 vCPUs (AMD EPYC), summing to 16 min.", "r²SCAN relaxation in a fixed cell, 9 runs (spin-polarised, cell with vacuum): from 78 s (44 atoms, 16 k-points, 2 steps) to 14 min (132 atoms, 4 k-points, 5 steps) on 16 vCPUs, summing to 41 min.", "r²SCAN single point, 22 runs (spin-polarised): from 17 s (44 atoms, 4 k-points, cell with vacuum) to 26 min (132 atoms, 6 k-points, cell with vacuum) on 16 vCPUs, summing to 1.9 h.", "r²SCAN single point, 4 runs (22 atoms, spin-polarised): from 51 s (3×3×3 k-mesh) to 2.0 min (45 k-points) on 4 vCPUs (Intel Xeon), summing to 4.9 min.", "r²SCAN single point, 2 runs (132 atoms, spin-polarised, cell with vacuum): 13 min (20 k-points) and 54 min (24 k-points) on 32 vCPUs.", "r²SCAN single point with band energies, 4 runs (spin-polarised, cell with vacuum): from 1.9 min (66 atoms, 9 k-points, bands at 14 k-points) to 47 min (132 atoms, 6 k-points, bands at 14 k-points) on 16 vCPUs, summing to 84 min.", "r²SCAN single point with band energies (22 atoms, 3×3×3 k-mesh, bands at 1 k-point, spin-polarised): 36 s on 4 vCPUs (Intel Xeon).", "HSE06 single point with band energies (22 atoms, 3×3×3 k-mesh, bands at 3 k-points, spin-polarised): 3.1 min on 32 vCPUs (Intel Xeon).", "HSE06 single point, 2 runs (spin-polarised, cell with vacuum): 2.0 min (44 atoms, 4 k-points) and 9.6 min (66 atoms, 2 k-points) on 16 vCPUs.", "HSE06 single point (88 atoms, 2 k-points, spin-polarised, cell with vacuum): 12 min on 32 vCPUs (Intel Xeon).", "r²SCAN single point, 2 runs (66 atoms, spin-polarised, cell with vacuum): 12 min (9 k-points) and 22 min (36 k-points) on 16 vCPUs.", "Together these used 124 vCPU-hours.", "These runs were for 6 cuts of its faces together."]}}